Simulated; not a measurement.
{"formula": "FrFe2Br8", "space_group": "C2/m", "property": "relaxed structure and formation energy", "method": {"name": "r²SCAN+U+rVV10 (U = 2.5 eV on Fe)", "program": "dft", "known_error": "On oxides and halides with a U in our tests, it missed measured formation enthalpies by 0.03 eV per atom and volumes by 2% on average."}, "notes": ["DFT took every step of the relaxation. No distortion of lower symmetry was looked for, except any that an order of spins or orbitals brings, so the crystal may be unstable against one.", "The values with spin–orbit coupling rest on a further run, with no atom moved and the spins started along c. All the others leave it out.", "The hull is built from a list of measured and predicted phases of these elements, in the same method. Most of those were relaxed by a learned potential and then loosely by DFT, which in a few left the potential's cell as it was.", "The energies of the metals with a U, and of O₂, F₂ and Cl₂, each have a shift that is fitted to measured formation enthalpies.", "The states at the Fermi level are averaged over about 0.1 eV.", "A label such as Br1 counts that element's sites, in the structure's order.", "The formation energy is relative to bcc Fr (a calculated form, as the solid has never been made), Fe's fitted energy and solid Br₂.", "Our list of phases has no other structure of this formula, so none was compared.", "Nearly all the compounds of Fr from which the hull is built are copies of like elements' compounds, so a missing competing phase is likelier than usual.", "Francium has no stable isotope, so this crystal is radioactive.", "r²SCAN+U+rVV10 can choose the wrong magnetic order, or give one to a crystal that really has none."], "caution": "Some of these results are doubtful; see the notes after them.", "structure": {"cell": {"a": 13.726, "b": 6.685, "c": 9.289, "beta": 112.19}, "sites": [["Fr", "2a", 0, 0, 0], ["Fe", "4i", 0.1989, 0, 0.6694], ["Br", "4i", 0.182, 0, 0.4117], ["Br", "4i", 0.3751, 0, 0.8411], ["Br", "8j", 0.1061, 0.2634, 0.7281]], "relaxed_in": "r²SCAN+U+rVV10 (U = 2.5 eV on Fe)", "before_relaxation": {"source": "a guess, made by putting other elements into another crystal's structure, with its cell estimated from like compounds, by learned potentials and a fit to DFT's volumes", "space_group": "C2/m", "cell": {"a": 14.516, "b": 7.002, "c": 9.547, "beta": 113.58}, "sites": [["Fr", "2a", 0, 0, 0], ["Fe", "4i", 0.2075, 0, 0.7065], ["Br", "4i", 0.16, 0, 0.4449], ["Br", "4i", 0.3829, 0, 0.8304], ["Br", "8j", 0.1416, 0.2592, 0.7872]]}}, "values": {"formation_energy_eV_per_atom": -0.78, "energy_above_hull_meV_per_atom": 98, "band_gap_eV": 0.0, "states_at_fermi_level_per_eV_per_atom": 0.12, "unenhanced_sommerfeld_coefficient_mJ_per_K2_per_mol_of_atoms": 0.29, "density_g_per_cm3": 4.1, "volume_Å3_per_atom": 35.87, "magnetic_order": "antiferromagnetic", "kind_of_order_is_decided_in_this_method": true, "net_moment_μB_per_formula_unit": 0.0, "formation_energy_with_spin_orbit_eV_per_atom": -0.78, "band_gap_with_spin_orbit_eV": 0.0, "states_at_fermi_level_with_spin_orbit_per_eV_per_atom": 0.15, "dimensions_of_bonding": 3, "is_polar": false, "nearest_neighbours_Å": {"Fe–Br": 2.32, "Fr–Br": 3.69}, "neighbours": {"Fr": "10 Br (2 at 3.69 and 8 at 3.79 Å)", "Fe": "4 Br (1 at 2.32, 1 at 2.34 and 2 at 2.36 Å) [FeBr₄ tetrahedron, angles 97 to 113°]", "Br1": "1 Fe at 2.32 Å and 1 Fr at 3.69 Å", "Br2": "1 Fe at 2.34 Å and 2 Fr at 3.79 Å", "Br3": "1 Fe at 2.36 Å and 1 Fr at 3.79 Å"}, "lowest_mixture_of_other_formulas": [{"formula": "FeBr3", "space_group": "R-3", "share_of_atoms": 0.485, "formation_energy_eV_per_atom": -0.658, "structure_is_from": "the Materials Project"}, {"formula": "Fr3Fe2Br9", "space_group": "P6_3/mmc", "share_of_atoms": 0.424, "formation_energy_eV_per_atom": -1.317, "structure_is_by_analogy": true}, {"formula": "Br2", "share_of_atoms": 0.091}], "energy_above_that_mixture_meV_per_atom": 98}, "notes_on_the_results": {"notes": ["The crystal's relaxation moved far from the starting structure.", "Occupations of the d shells' natural orbitals, out of 1 for each spin, with U = 2.5 eV on Fe: Fe, majority 1.00 × 4, 0.98 and minority 0.30, 0.28, 0.26, 0.13, 0.12.", "The electrons with a U may settle in several states, and this is the lowest that a search found in this cell.", "Its Fermi level lies about 0.6 eV below a gap of about 1.2 eV, with 2 holes between them for every 22 atoms.", "The crystal comes out as a metal with its U, which suits insulators: a U favours moments, and an order of charges or orbitals that would open a gap can be missed."]}, "run_times": {"relaxation_and_ground_state": ["r²SCAN+U+rVV10 single point, 4 runs (11 atoms): from 85 s (60 k-points, light settings) to 2.4 min (30 k-points, spin-polarised) on 4 vCPUs (Intel Xeon), summing to 8.3 min.", "r²SCAN+U+rVV10 single point, 15 runs (spin-polarised, light settings): from 11 s (22 atoms, 9 k-points) to 90 s (22 atoms, 36 k-points) on 16 vCPUs, summing to 10 min.", "r²SCAN+U+rVV10 search for the lowest filling of the orbitals (11 atoms, 9 k-points, spin-polarised, light settings): 5.3 min on 4 vCPUs (Intel Xeon).", "r²SCAN+U+rVV10 search for the lowest filling of the orbitals (22 atoms, 9 k-points, spin-polarised, light settings): 28 s on 16 vCPUs (Intel Xeon).", "r²SCAN+U+rVV10 relaxation, 3 runs (spin-polarised): from 66 s (11 atoms, 240 k-points, 2 steps) to 18 min (11 atoms, 100 k-points, 27 steps) on 16 vCPUs, summing to 27 min.", "r²SCAN+U+rVV10 single point with band energies (22 atoms, 120 k-points, bands at 120 k-points, spin-polarised): 10 min on 16 vCPUs (Intel Xeon).", "r²SCAN+U+rVV10 single point with density of states (22 atoms, 36 k-points, 288-point k-mesh for the density of states, spin-polarised): 2.1 min on 16 vCPUs (Intel Xeon).", "r²SCAN+U+rVV10+SOC single point with density of states (22 atoms, 36 k-points, 288-point k-mesh for the density of states): 24 min on 16 vCPUs (Intel Xeon).", "Together these used 21 vCPU-hours."]}}